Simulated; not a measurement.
{"material": "amorphous InGaZnO₄", "defect": "Ni in place of Zn", "method": "These results are calculated by density functional theory, in the hybrid HSE06 unless a key names another functional. The film is modelled by 6 periodic cells, with no surface, which were chosen from 8 for a low energy and a wide gap. First the learned potential PET-MAD-S 1.6 quenched them from the melt at about 60 K/ps, with springs to keep hot anions from pairing. r²SCAN then aged each by keeping whichever of over 100 local disturbances lowered it, and r²SCAN+rVV10 relaxed it to zero stress. Plain r²SCAN then relaxed its atoms once more. Each site is a random Zn atom of a cell. The film only relaxes about the defect, and isn't melted or annealed with it, so an impurity that was there during growth may be bonded otherwise. Our plane-wave PAW DFT code relaxed each charge at fixed volume and spin, first in r²SCAN (500 eV) from distorted starts and from the neighbouring charges' structures, and then in HSE06 (450 eV) from the best of those, and at some sites also from the bond that two holes make in the cell with nothing added, at the k-point (¼, ¼, ¼), with Γ too for the band edges. Spin–orbit coupling and zero-point motion are left out. Charged cells have Kumagai and Oba's correction, and vertical levels that of Gake et al., both in our own code, with the film's dielectric constants from perturbation theory in r²SCAN, at Γ in one to three of its cells. A carrier that is trapped away from the defect gets a point charge of its own, even in a neutral cell. Where such a neutral has one pair and no spin, the defect's point charge is shifted by the dipole of the ions' moves. With a distant carrier the correction is rough, and can be off by more than the error stated below.", "known_error": "In our tests, mostly on vacancies, H and main-group guests in oxides and nitrides, a site's thermodynamic level in HSE06 moved by 0.05 eV in VASP at the same structures (root mean square), by 0.2 in a cell four times as large, and by 0.2 with 60% more starts, which moved a mean of six sites by 0.1. Most hardly moved, and a few by 1 eV or more. Those starts moved HSE06's vertical levels by 0.4 eV, and formation energies in both HSE06 and r²SCAN by 0.2, apart from two sites in Si₃N₄. Where we compared them, HSE06's gaps of such cells lay from about 1.5 eV under measured ones (SiO₂ and AlN) to about 1 over (Nb₂O₅), so whether a level near an edge is in a real film's gap isn't settled.", "check_against_measurements": "In HSE06, eleven vertical levels in amorphous oxides were 0.9 eV from measured absorption, photoemission and detrapping energies (root mean square), which misses our bar of 0.6, though an absorption also has the attraction that these leave out. The error in a change was 1.2 eV, against 2.1 for predicting none. HSE06's thermodynamic levels in two silicate glasses failed against redox potentials in melts: under 80% of pairs were in order, and changes were worse than predicting none. A melt compensates each charge and these cells don't, and the errors follow the defect's charge, by about 1 eV for each unit.", "definitions": "A level is the Fermi level at which two relaxed charges are equal in energy, whatever barrier lies between them. A vertical level keeps the atoms of its first charge, and has no attraction between electron and hole. Each method's edges are its own highest filled and lowest empty levels of the same cell with nothing added. They can be tail states, and they and the film's own traps can lie on the miscoordinated atoms that a fast quench leaves. U is the level at which a charge gains an electron less that at which it loses one. It is given only at sites where every carrier is on or beside the defect, and the spin on the Ni changes in both steps with no bond between anions made or broken, so its mean needn't be the difference of the mean levels. A carrier counts as spread if under about half of it lies in a sphere of 15 atoms' volume. So small a cell can't hold a shallow, hydrogen-like state. A state with no unpaired electron is spin-restricted. Each method has its own state of each charge, which is the lowest that it found before any correction, except that one with a spread carrier has to be 0.7 eV lower to count, and one with a carrier trapped elsewhere 0.5 eV. Charges that weren't tried can be lower, as the film itself can trap further carriers. A bond is any contact within 0.45 Å of the covalent radii's sum that no third atom bridges at over 80°. But two cations, or two anions, that have two N or O neighbours in common count as bonded only if they share a filled orbital near the gap. Formation energies have the Fermi level at the method's own valence edge, and exchange atoms with fcc Ni and hcp Zn. They leave out what the glass itself gained, where undoing the defect shows a gain. If the Ni held all the change, its formal valence would be the charge plus 2. An atom's spin or share is that in its Voronoi cell. Where a state lists contacts between the film's cations, two that have an N or O neighbour in common appear only if they share a filled orbital near the gap. A real bond can be missing from that list.", "charges_tried": ["+2", "+1", "0", "−1"], "site": "4 of 6", "place_angstrom": [7.69, 8.19, 7.76], "bonds_of_the_Zn_that_was_there_in_r2scan": "O at 1.94, O at 1.96, O at 2.05, O at 2.06 Å", "the_host_cells_atoms_by_number_of_bonds_in_r2scan": {"Ga": {"4": 9, "5": 5, "6": 1}, "In": {"5": 5, "6": 10}, "O": {"3": 24, "4": 36}, "Zn": {"4": 11, "5": 4}}, "structure_before_relaxing_made_from_the_r2scan_host": {"lattice_angstrom": [[10.903, -0.011, -0.027], [-0.012, 10.698, -0.102], [-0.027, -0.1, 10.955]], "positions_angstrom": {"Ga1": [5.69, 5.49, 4.15], "Ga2": [9.83, 1.01, 4.79], "Ga3": [9.52, 4.23, 11.1], "Ga4": [4.11, -0.54, 3.29], "Ga5": [3.78, 9.61, 0.17], "Ga6": [2.34, 6.7, 9.95], "Ga7": [9.78, 8.36, 5.24], "Ga8": [8.16, 7.44, -0.08], "Ga9": [10.02, 4.22, 5.88], "Ga10": [1.46, 1.82, 6.13], "Ga11": [1.55, 4.39, 7.52], "Ga12": [-0.01, 6.71, 0.47], "Ga13": [7.14, 2.9, 5.71], "Ga14": [5.01, 8.21, 5.47], "Ga15": [5.27, 1.11, 8.09], "In16": [8.59, 1.51, 8.51], "In17": [2.72, 9.09, 8.07], "In18": [6.26, 4.55, 12.26], "In19": [7.21, 10.22, 10.59], "In20": [3.75, 6.66, 1.92], "In21": [1.58, 0.93, 1.96], "In22": [7.14, 10.53, 5.3], "In23": [9.68, 1.56, 0.81], "In24": [7.26, 4.57, 8.95], "In25": [11.16, 9.44, 10.3], "In26": [0.88, 8.36, 2.6], "In27": [9.12, 5.59, 3.28], "In28": [4.13, 5.8, 7.1], "In29": [4.2, 4.17, -1.23], "In30": [3.87, 2.98, 3.33], "O31": [9.85, 7.59, 10.16], "O32": [3.21, 2.49, 10.66], "O33": [10.76, 5.06, 7.33], "O34": [8.02, 0.63, 1.49], "O35": [9.54, 3.87, 1.92], "O36": [7.96, 1.67, 4.49], "O37": [6.08, 3.6, 10.45], "O38": [9.01, 0.54, 6.68], "O39": [3.69, 0.23, 8.37], "O40": [5.23, 7.38, 3.78], "O41": [9.3, 10.7, 9.89], "O42": [10.69, 9.85, 1.39], "O43": [1.63, 2.57, 7.81], "O44": [3.7, 7.79, 6.78], "O45": [4.45, 4.93, 2.85], "O46": [3.91, 9.66, 4.97], "O47": [2.21, 10.51, 0.02], "O48": [7.72, 8.63, 1.25], "O49": [5.56, 3.63, 4.93], "O50": [2.52, 4.99, 6.0], "O51": [9.61, 8.48, 7.1], "O52": [2.04, 9.99, 3.12], "O53": [8.32, 4.37, 5.25], "O54": [5.74, 2.71, 2.07], "O55": [2.07, 6.73, 3.03], "O56": [0.3, 5.04, -0.19], "O57": [-0.04, 4.95, 4.36], "O58": [3.71, 8.11, 9.82], "O59": [3.05, 5.4, 11.16], "O60": [10.59, 1.43, 3.07], "O61": [8.25, 6.23, 7.98], "O62": [0.65, 8.06, 4.85], "O63": [8.11, 5.48, 10.88], "O64": [6.79, 0.59, 8.94], "O65": [1.24, 7.59, 8.7], "O66": [5.65, 6.68, 0.85], "O67": [0.68, 2.01, 0.3], "O68": [3.73, 1.06, 2.41], "O69": [1.96, 3.17, 2.44], "O70": [5.79, 6.15, 5.9], "O71": [6.55, 8.85, 6.33], "O72": [7.79, 3.18, 7.49], "O73": [5.41, 5.67, 8.77], "O74": [10.7, 2.55, 5.58], "O75": [2.7, 5.26, 8.66], "O76": [1.02, 10.36, 8.58], "O77": [4.71, 2.93, 8.02], "O78": [8.9, 2.84, 10.13], "O79": [7.13, 5.43, 2.98], "O80": [0.73, 0.15, 5.84], "O81": [7.06, 8.27, 9.62], "O82": [9.15, 9.87, 4.26], "O83": [2.93, 2.13, 5.09], "O84": [6.08, 10.27, 3.39], "O85": [8.66, 7.05, 4.75], "O86": [10.09, 7.01, 2.05], "O87": [5.94, 1.32, 6.31], "O88": [4.17, 8.82, 1.79], "O89": [1.47, 7.77, 0.44], "O90": [5.23, 10.69, 0.02], "Zn91": [10.29, 6.86, 8.16], "Zn92": [1.55, 6.1, 4.72], "Zn93": [0.2, 3.35, 3.21], "Zn94": [1.78, 3.77, 0.58], "Zn95": [10.51, 10.23, 7.29], "Zn96": [5.43, 7.18, 9.97], "Zn97": [4.33, 2.7, 6.2], "Zn98": [8.96, 9.74, 2.29], "Zn99": [1.98, 9.57, 5.04], "Zn100": [7.74, 6.07, 6.13], "Zn101": [6.83, 1.35, 2.84], "Zn102": [2.18, 1.23, 9.48], "Zn103": [4.72, 1.74, 0.7], "Zn104": [6.16, 8.3, 2.34], "Ni105": [7.69, 8.19, 7.76]}}, "gap_in_hse06_ev": 2.78, "gap_in_r2scan_ev": 1.63, "levels": [{"charges": "+2/+1", "above_valence_edge_in_hse06_ev": 1.24, "below_conduction_edge_in_hse06_ev": 1.54, "above_valence_edge_in_r2scan_ev": -0.27, "notes_on_hse06": ["Here a carrier lies mainly on the film's atoms beyond the defect's first neighbours at charge +2, in a trap that the film has anyway or that the defect made."]}, {"charges": "+1/0", "above_valence_edge_in_hse06_ev": 0.53, "below_conduction_edge_in_hse06_ev": 2.25, "above_valence_edge_in_r2scan_ev": 0.21}, {"charges": "0/−1", "above_valence_edge_in_hse06_ev": null, "below_conduction_edge_in_hse06_ev": null, "notes_on_hse06": ["Here there is no value, as a carrier is spread over the cell at charge −1."]}, {"charges": "+2/0", "above_valence_edge_in_hse06_ev": 0.89, "below_conduction_edge_in_hse06_ev": 1.9, "above_valence_edge_in_r2scan_ev": -0.03, "notes_on_hse06": ["Here a carrier lies mainly on the film's atoms beyond the defect's first neighbours at charge +2, in a trap that the film has anyway or that the defect made."]}], "vertical_levels": [{"from_charge": "+1", "to_charge": "0", "above_valence_edge_in_hse06_ev": 1.54, "below_conduction_edge_in_hse06_ev": 1.24}], "states_in_hse06": [{"charge": "+2", "unpaired_electrons": 2, "carriers": "some trapped elsewhere in the film", "lowest_of_the_charges_tried_at_fermi_levels": "below 0.89 eV", "formation_energy_in_r2scan_ev": 1.52, "correction_included_in_hse06_ev": 0.58, "bonds_of_the_added_Ni": "O at 1.96, O at 1.96, O at 2.01, O at 2.03 Å", "new_bonds_between_anions": ["O54–O68 at 1.47 Å"], "atoms_with_most_spin": [{"atom": "Ni105", "spin": 1.77}], "trapped_pairs": [{"what": "two holes, in a new bond", "mainly_on": [{"atom": "O54", "from_the_added_atom_angstrom": 7.5, "bonds": "O at 1.47, Zn at 1.98, Zn at 2.04, In at 2.25 Å"}, {"atom": "O68", "from_the_added_atom_angstrom": 7.4, "bonds": "O at 1.47, Ga at 1.91, In at 2.30 Å"}]}], "other_minima": [{"uncorrected_energy_over_this_in_hse06_ev": 0.81, "unpaired_electrons": 2}, {"uncorrected_energy_over_this_in_hse06_ev": 0.81, "unpaired_electrons": 4}], "unpaired_electrons_tried_in_either_method": [0, 2, 4], "starts": {"HSE06": 5, "r²SCAN": 21}, "largest_force_ev_per_angstrom": 0.031, "relaxed_positions_of_atoms_that_moved_over_0.15_angstrom": {"Ga4": [4.17, -0.67, 3.38], "In18": [6.31, 4.76, 12.17], "In21": [1.42, 0.91, 1.92], "In23": [9.53, 1.71, 0.86], "In30": [3.61, 3.18, 3.53], "O37": [5.89, 3.39, 10.77], "O44": [3.85, 7.75, 6.92], "O45": [4.56, 4.82, 2.74], "O46": [3.88, 9.5, 5.01], "O52": [2.14, 10.11, 3.08], "O54": [5.08, 1.96, 2.35], "O67": [0.53, 2.04, 0.31], "O68": [3.94, 1.08, 2.65], "O73": [5.48, 5.55, 8.87], "O78": [8.76, 3.02, 10.01], "O79": [7.17, 5.22, 2.99], "O84": [6.1, 10.09, 3.5], "Zn101": [6.77, 1.14, 2.96], "Zn103": [4.86, 1.86, 0.33]}}, {"charge": "+1", "unpaired_electrons": 3, "carriers": "on or beside the defect", "formation_energy_in_r2scan_ev": 1.25, "correction_included_in_hse06_ev": 0.18, "bonds_of_the_added_Ni": "O at 1.85, O at 1.86, O at 1.88, O at 1.96 Å", "atoms_with_most_spin": [{"atom": "Ni105", "spin": 2.1}, {"atom": "O61", "spin": 0.29, "from_the_added_atom_angstrom": 1.9, "bonds": "Ni at 1.86, Zn at 1.94, In at 2.26 Å"}, {"atom": "O71", "spin": 0.21, "from_the_added_atom_angstrom": 1.9, "bonds": "Ni at 1.85, Ga at 1.96, In at 2.11 Å"}, {"atom": "O81", "spin": 0.17, "from_the_added_atom_angstrom": 1.9, "bonds": "Ni at 1.88, Ga at 1.93, Zn at 2.06, In at 2.26 Å"}], "other_minima": [{"uncorrected_energy_over_this_in_hse06_ev": 0.4, "unpaired_electrons": 1}, {"uncorrected_energy_over_this_in_hse06_ev": 1.79, "unpaired_electrons": 3, "carriers": "some away from the defect"}], "unpaired_electrons_tried_in_either_method": [1, 3], "starts": {"HSE06": 3, "r²SCAN": 13}, "largest_force_ev_per_angstrom": 0.034, "relaxed_positions_of_atoms_that_moved_over_0.15_angstrom": {"O61": [8.16, 6.33, 7.87], "O63": [8.16, 5.53, 10.74]}}, {"charge": "0", "unpaired_electrons": 2, "carriers": "on or beside the defect", "lowest_of_the_charges_tried_at_fermi_levels": "above 0.89 eV", "formation_energy_in_r2scan_ev": 1.46, "bonds_of_the_added_Ni": "O at 1.96, O at 1.97, O at 2.01, O at 2.04 Å", "atoms_with_most_spin": [{"atom": "Ni105", "spin": 1.77}], "unpaired_electrons_tried_in_either_method": [0, 2], "starts": {"HSE06": 1, "r²SCAN": 9}, "largest_force_ev_per_angstrom": 0.015}, {"charge": "−1", "unpaired_electrons": 1, "carriers": "some spread over the cell", "bonds_of_the_added_Ni": "O at 1.96, O at 1.97, O at 2.01, O at 2.04 Å", "atoms_with_most_spin": [{"atom": "Ni105", "spin": 1.75}], "other_minima": [{"uncorrected_energy_over_this_in_hse06_ev": 0.0, "unpaired_electrons": 3}], "unpaired_electrons_tried_in_either_method": [1, 3], "starts": {"HSE06": 4, "r²SCAN": 12}, "largest_force_ev_per_angstrom": 0.011}]}